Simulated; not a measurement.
{"formula": "Rb2CuBr7", "space_group": "I4/mmm", "property": "relaxed structure and formation energy", "method": {"name": "r²SCAN+rVV10", "program": "dft"}, "notes": ["A learned potential took the relaxation's first steps, and DFT finished it. No distortion of lower symmetry was looked for, except any that an order of spins or orbitals brings, so the crystal may be unstable against one.", "The hull is built from a list of measured and predicted phases of these elements, in the same method. Most of those were relaxed by a learned potential and then loosely by DFT, which in a few left the potential's cell as it was.", "In our tests the cohesive energies of 22 transition metals missed by 0.4 eV per atom on average, and a compound carries its elements' errors in proportion.", "A label such as Br1 counts that element's sites, in the structure's order.", "The formation energy is relative to bcc Rb, fcc Cu and solid Br₂.", "Our list of phases has no other structure of this formula, so none was compared.", "r²SCAN+rVV10 puts Cu's and Ag's filled d levels too high, so such a compound's gap is typically 1 to 2 eV too narrow, and can close."], "caution": "Some of these results are doubtful; see the notes after them.", "values": {"formation_energy_eV_per_atom": -0.924, "energy_above_hull_meV_per_atom": 45, "cohesive_energy_eV_per_atom": 2.54, "band_gap_eV": 0.58, "gap_is_direct": false, "least_direct_gap_eV": 0.6, "density_g_per_cm3": 4.03, "volume_Å3_per_atom": 32.73, "magnetic_order": "none", "dimensions_of_bonding": 3, "is_polar": false, "nearest_neighbours_Å": {"Cu–Br": 2.34, "Br–Br": 2.54, "Rb–Br": 3.87}, "neighbours": {"Rb": "12 Br (4 at 3.87 and 8 at 3.89 Å) [RbBr₁₂ cuboctahedron]", "Cu": "6 Br (4 at 2.34 and 2 at 2.92 Å) [CuBr₆ octahedron, uneven bonds]", "Br1": "2 Br at 2.54 Å (180° apart)", "Br2": "1 Br at 2.54 Å, 1 Cu at 2.92 Å (Br–Br–Cu 180°) and 4 Rb at 3.87 Å", "Br3": "1 Cu at 2.34 Å and 4 Rb at 3.89 Å"}, "lowest_mixture_of_other_formulas": [{"formula": "RbBr3", "space_group": "Pnma", "share_of_atoms": 0.6, "formation_energy_eV_per_atom": -1.063, "structure_is_by_analogy": true}, {"formula": "RbCuBr3", "space_group": "I4/mcm", "share_of_atoms": 0.25, "formation_energy_eV_per_atom": -1.071, "structure_is_from": "OQMD"}, {"formula": "CuBr2", "space_group": "C2/m", "share_of_atoms": 0.15, "formation_energy_eV_per_atom": -0.422, "structure_is_from": "the Materials Project"}], "energy_above_that_mixture_meV_per_atom": 45}, "structure": {"cell": {"a": 7.74, "c": 10.927}, "sites": [["Rb", "4d", 0, 0.5, 0.25], ["Cu", "2a", 0, 0, 0], ["Br", "2b", 0, 0, 0.5], ["Br", "4e", 0, 0, 0.2677], ["Br", "8h", 0.214, 0.214, 0]], "relaxed_in": "r²SCAN+rVV10", "before_relaxation": {"source": "a calculated one from the Alexandria database", "space_group": "I4/mmm", "cell": {"a": 7.951, "c": 11.383}, "sites": [["Rb", "4d", 0, 0.5, 0.25], ["Cu", "2a", 0, 0, 0], ["Br", "2b", 0, 0, 0.5], ["Br", "4e", 0, 0, 0.2743], ["Br", "8h", 0.2102, 0.2102, 0]]}}, "notes_on_the_results": {"notes": ["With a gap as narrow as this crystal's, r²SCAN+rVV10 can put the wrong valley lowest, as it does in Ge.", "The relaxed crystal is itself among the listed phases, one from Alexandria.", "No moments survive from a start with parallel spins.", "The band gap is indirect, from a point near k = (0.2, 0.2, 0.8) to the zone-boundary point k = (0.5, 0.5, 0.5). The least direct gap lies at a point near k = (0.5, 0.5, 0.44). Here k is in the reciprocal axes of the conventional cell."], "on_the_method": {"known_error": "On compounds with a large volume per atom in our tests, it missed measured formation enthalpies by 0.06 eV per atom and volumes by 1.7% on average. Its competing phases and elements may have used any of our builds. Put on one zero, their energies agreed within 0.13 meV per atom in nine of ten, but about one magnetic run in fifty ended in another state."}}, "run_times": {"relaxation_and_ground_state": ["The learned potential PET-MAD, first guess at the structure, which DFT may not use (10 atoms): 19 s on 4 vCPUs (Intel Xeon).", "r²SCAN+rVV10 single point (10 atoms, 3×3×3 k-mesh, spin-polarised): 5 s on 4 vCPUs (AMD EPYC 9R45).", "r²SCAN+rVV10 single point (10 atoms, 128 k-points): 3 s on one H100 GPU.", "r²SCAN+rVV10 relaxation, 2 runs (10 atoms): 12 s (5×5×5 k-mesh, 2 steps) and 17 s (75 k-points, 7 steps) on 4 vCPUs (Intel Xeon 6975P-C).", "r²SCAN+rVV10 single point with band energies, 3 runs (10 atoms, 75 k-points): from 9 s (bands at 16 k-points) to 12 s (bands at 61 k-points) on 4 vCPUs, summing to 32 s.", "Together these used 5.7 vCPU-minutes and 3 s of an H100."]}}